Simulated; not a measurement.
{"formula": "HfAg4", "space_group": "I4/m", "property": "orbital make-up of the electronic states", "method": {"name": "r²SCAN, with Löwdin's projections of the states", "program": "our DFT code", "known_error": "In our tests on 61 crystals, our DFT code and VASP agreed within 0.05 eV on a centre and 1 point on a share nine times in ten, but another choice of orbitals often changes a share by 10 to 60% of itself, and typically moves a centre by 0.1 eV, or by 0.3 for an early metal's d and 0.7 for a metal's p."}, "notes": ["Our DFT code projects the states on free atoms' orbitals, made orthogonal by Löwdin's method, and our own script averages over energy, so counts and shares are approximate.", "A shell's centre is the mean energy of the middle 80% of its filled states, over all its element's atoms, and its marks are the means around their 10% and 90% points. Its count includes its share of the bonds, so a formally empty shell has one too.", "Energies are from the Fermi level, and states are counted down to −12 eV, or −17 for Hf 5d. A shell may have gaps between its marks, so its centre is a mean and needn't be a level. Weight in a distant band can pull a mark far out, and the centre too.", "Densities of states are of both spins, and are converged to about 5%, except beside narrow peaks and in dips. Those at the Fermi level are averaged over about 0.1 eV, so beside a steep edge they take in its tail.", "The rest of the states lies in shells that aren't named, such as most elements' outer s, or in no orbital, as between the atoms. Most metals' empty p shells aren't projected on, so their neighbours' counts and shares take in part of that weight.", "These states are calculated without spin–orbit coupling, which would split Hf 5d."], "structure": {"cell": {"a": 6.671, "c": 3.98}, "sites": [["Hf", "2a", 0, 0, 0], ["Ag", "8h", 0.201, 0.3962, 0]], "relaxed_in": "r²SCAN", "starting_structure": "a calculated one from the Alexandria database"}, "values": {"filled_shells": {"Hf 5d": {"electrons_per_atom": 3.2, "centre_eV": -2.88, "lower_mark_eV": -6.7, "upper_mark_eV": -0.6}, "Ag 4d": {"electrons_per_atom": 9.8, "centre_eV": -5.68, "lower_mark_eV": -6.9, "upper_mark_eV": -4.4}}, "states_at_the_fermi_level_per_eV_per_atom": 0.23, "mean_states_per_eV_per_atom_in_ranges_from_the_fermi_level": {"−1.5 to 0 eV": 0.29, "−0.3 to 0 eV": 0.18, "0 to 0.3 eV": 0.36, "0 to 1.5 eV": 0.74}, "shares_at_the_fermi_level_percent": {"Hf 5d": 52, "Ag 4d": 12, "the rest": 36}, "states_at_the_fermi_level_per_eV_per_atom_of_its_element": {"Hf 5d": 0.59, "Ag 4d": 0.033}}, "ground_state": {"method": "r²SCAN", "program": "our DFT code", "energy_above_hull_meV_per_atom": 57, "magnetic_order": "none"}, "notes_on_the_results": {"notes": ["Within 1.5 eV of the Fermi level the density of states, per eV and atom and averaged over about 0.1 eV, is highest (1.09) at the upper end of that range. Within 1.5 eV of the Fermi level it is lowest (0.17) at −0.30 eV."]}, "run_times": {"this_property": ["Our DFT code, r²SCAN single point with density of states (5 atoms, 10×10×10 k-mesh, 19×19×19 k-mesh for the density of states): 19 s on 16 vCPUs (AMD EPYC)."]}}